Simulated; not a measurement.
{"formula": "Mn2Co", "space_group": "I4/mmm", "property": "magnetic ground state among collinear orders", "method": {"name": "r²SCAN", "program": "dft", "known_error": "On metals of V to Ni other than oxides and halides in our tests, it told rightly whether a magnet has a net moment or is an antiferromagnet in 82 of 96, made strong magnets' net moments 14% too large on average, and gave moments to 13 of 22 that have no magnetic order. Its competing phases and elements may have used any of our builds. Put on one zero, their energies agreed within 0.13 meV per atom in nine of ten, but about one magnetic run in fifty ended in another state."}, "notes": ["The moments are spins alone, and a site's is that within a sphere whose radius is about 0.4 of its atom's shortest bond.", "Plain r²SCAN's moments in the antiferromagnetic metals that we tested were about right where the measured ones are large, but 1 to 2 μB too high where those are about 2 μB or less. Plain r²SCAN also gives moments, small or large, to many metals that have no magnetic order.", "r²SCAN's large moments on Mn made several metals' volumes over 5% too large in our tests."], "caution": "Some of these results are doubtful; see the notes after them.", "values": {"magnetic_order": "antiferromagnetic", "kind_of_order_is_decided_in_this_method": true, "net_moment_μB_per_formula_unit": 0.0, "site_moments_μB": {"Mn": [3.4, -3.4], "Co": [1.73, -1.73]}, "list_of_orders": [{"order": "the ground state's order (spins opposed in none of the Co–Mn pairs at 2.51 Å, all of the Mn–Mn pairs at 2.59 Å and none at 2.75 Å)", "energy_meV_per_magnetic_atom": -277}, {"order": "spins opposed in half of the Co–Mn pairs at 2.51 Å, all of the Mn–Mn pairs at 2.59 Å and all at 2.75 Å", "energy_meV_per_magnetic_atom": -56}, {"order": "spins opposed in half of the Co–Mn pairs at 2.51 Å, half of the Mn–Mn pairs at 2.59 Å and all at 2.75 Å", "energy_meV_per_magnetic_atom": -10.1}, {"order": "parallel spins", "energy_meV_per_magnetic_atom": 0}]}, "structure": {"cell": {"a": 2.974, "c": 8.509}, "sites": [["Mn", "4e", 0, 0, 0.3385], ["Co", "2a", 0, 0, 0]], "relaxed_in": "r²SCAN", "starting_structure": "a calculated one from the Alexandria database"}, "ground_state": {"method": "r²SCAN", "program": "dft", "energy_above_hull_meV_per_atom": 0}, "notes_on_the_results": {"notes": ["By their coarse meshes of k-points, the list's energies can be several meV off.", "The crystal's relaxation moved far from the starting structure.", "The crystal's relaxation began in space group C2/m with 6 atoms in the primitive cell, and ended within 0.03 Å of the higher symmetry of space group I4/mmm.", "Spins are parallel out to 2.51 Å, and opposed in all of the Mn–Mn pairs at 2.59 Å and in none at 2.75 Å. The spins form (001) layers 1.5 Å apart, three up and three down.", "This is the lowest state found from 61 collinear starts. The list's distances and energies, per Mn or Co atom, are from rougher runs with fewer k-points, on one structure close to the final one. With the two compared states relaxed and with the full k-points, this state lies 183 meV per Mn or Co atom below parallel spins. The list leaves out further states, from +22 up."]}}